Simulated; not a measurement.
{"formula": "Zr2Co3Ge2", "space_group": "R3m", "property": "magnetic ground state among collinear orders", "method": {"name": "r²SCAN", "program": "dft", "known_error": "On metals of V to Ni other than oxides and halides in our tests, it told rightly whether a magnet has a net moment or is an antiferromagnet in 82 of 96, made strong magnets' net moments 14% too large on average, and gave moments to 13 of 22 that have no magnetic order. Its competing phases and elements may have used any of our builds. Put on one zero, their energies agreed within 0.13 meV per atom in nine of ten, but about one magnetic run in fifty ended in another state."}, "notes": ["The moments are spins alone, and a site's is that within a sphere whose radius is about 0.4 of its atom's shortest bond.", "A label such as Co1 counts that element's sites, in the structure's order.", "r²SCAN puts the magnetic metals Cr, Fe and Co too low in energy beside many of their compounds, so one that has been made can seem unstable, most of all where that element is among its competing phases.", "Plain r²SCAN's moments in the antiferromagnetic metals that we tested were about right where the measured ones are large, but 1 to 2 μB too high where those are about 2 μB or less. Plain r²SCAN also gives moments, small or large, to many metals that have no magnetic order."], "caution": "Some of these results are doubtful; see the notes after them.", "values": {"magnetic_order": "antiferromagnetic", "kind_of_order_is_decided_in_this_method": true, "net_moment_μB_per_formula_unit": 0.0, "site_moments_μB": {"Co1": [0.49, -0.49], "Co2": [0.61, -0.61], "Co3": [1.34, -1.34]}, "list_of_orders": [{"order": "the ground state's order (spins opposed in 1/3 of the Co2–Co3 pairs at 2.87 Å, 2/3 of the Co1–Co2 pairs at 4.09 Å, 2/3 at 4.31 Å and all of the Co1–Co3 pairs at 5.13 Å)", "energy_meV_per_magnetic_atom": -3.9}, {"order": "spins opposed in 1/3 of the Co2–Co3 pairs at 2.87 Å, 1/3 of the Co1–Co2 pairs at 4.09 Å, 2/3 at 4.31 Å and 3/4 of the Co1–Co3 pairs at 5.13 Å", "energy_meV_per_magnetic_atom": -1.5}, {"order": "parallel spins (0.5 to 1.1 μB on only 2/3 of the Co)", "energy_meV_per_magnetic_atom": 0}]}, "structure": {"cell": {"a": 4.196, "c": 20.552}, "sites": [["Zr", "3a", 0, 0, 0], ["Zr", "3a", 0, 0, 0.4887], ["Co", "3a", 0, 0, 0.1227], ["Co", "3a", 0, 0, 0.6168], ["Co", "3a", 0, 0, 0.8721], ["Ge", "3a", 0, 0, 0.2471], ["Ge", "3a", 0, 0, 0.7434]], "relaxed_in": "r²SCAN", "starting_structure": "a calculated one from the Open Quantum Materials Database"}, "ground_state": {"method": "r²SCAN", "program": "dft", "energy_above_hull_meV_per_atom": 100}, "notes_on_the_results": {"notes": ["By their coarse meshes of k-points, the list's energies can be several meV off.", "Spins are opposed in 1/3 of the Co2–Co3 pairs at 2.90 Å and in 2/3 of the Co2–Co2 pairs at 4.20 Å. The spins form (012) layers 1.7 Å apart, two up and two down.", "This is the lowest state found from 11 collinear starts. The list's distances and energies, per magnetic atom, are from rougher runs with fewer k-points, on the structure relaxed from parallel spins. With the two compared states relaxed and with the full k-points, this state lies 9.2 meV per magnetic atom below parallel spins. The list leaves out further states, from +0.2 up. The atoms that count as magnetic here are 2/3 of the Co.", "In its magnetic order, a distortion strains the crystal by up to 0.5% and shifts atoms by up to 0.03 Å, which is averaged out in the structure that is given."]}}